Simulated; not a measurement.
{"formula": "Gd2IrPb", "space_group": "P4/mmm", "property": "magnetic ground state among collinear orders", "method": {"name": "r²SCAN", "program": "dft", "known_error": "On compounds whose moments are Gd's in our tests, it told rightly whether a magnet has a net moment or is an antiferromagnet in 74 of 88, and gave a net moment to 14 of the 68 antiferromagnets. Its competing phases and elements may have used any of our builds. Put on one zero, their energies agreed within 0.13 meV per atom in nine of ten, but about one magnetic run in fifty ended in another state."}, "notes": ["The moments are spins alone, and a site's is that within a sphere whose radius is about 0.4 of its atom's shortest bond.", "The values with spin–orbit coupling rest on a further run, with no atom moved and the spins started along c. All the others leave it out.", "r²SCAN can give a metal moments that are too large, or that the real one lacks, and can choose the wrong order."], "caution": "Some of these results are doubtful; see the notes after them.", "structure": {"cell": {"a": 3.434, "c": 8.334}, "sites": [["Gd", "2g", 0, 0, 0.2075], ["Ir", "1c", 0.5, 0.5, 0], ["Pb", "1d", 0.5, 0.5, 0.5]], "relaxed_in": "r²SCAN", "starting_structure": "a calculated one from the Alexandria database"}, "values": {"magnetic_order": "antiferromagnetic", "kind_of_order_is_decided_in_this_method": true, "net_moment_μB_per_formula_unit": 0.0, "site_moments_μB": {"Gd": [7.15, -7.15], "Ir": [0.42, -0.42]}, "with_spin_orbit": {"sizes_of_spin_moments_μB": {"Gd": 7.13, "Ir": 0.37}}, "without_it_on_the_same_k_points": {"sizes_of_spin_moments_μB": {"Gd": 7.16, "Ir": 0.38}}, "list_of_orders": [{"order": "the ground state's order (spins opposed in none of the Gd–Gd pairs at 3.42 Å, none at 3.46 Å, all at 4.93 Å and all of the Gd–Ir pairs at 2.98 Å)", "energy_meV_per_magnetic_atom": -13.4}, {"order": "parallel spins", "energy_meV_per_magnetic_atom": 0}, {"order": "spins opposed in none of the Gd–Gd pairs at 3.42 Å, all at 3.46 Å and all at 4.93 Å (no moment on Ir)", "energy_meV_per_magnetic_atom": 9.7}]}, "ground_state": {"method": "r²SCAN", "program": "dft", "energy_above_hull_meV_per_atom": 59}, "notes_on_the_results": {"notes": ["By their coarse meshes of k-points, the list's energies can be several meV off.", "Spins are parallel out to 4.86 Å, and opposed in 1/5 of the Gd–Gd pairs at 4.87 Å and in half at 5.96 Å. The spins form (001) layers 3.5 to 4.9 Å apart, two up and two down.", "This is the lowest state found from 14 collinear starts. The list's distances and energies, per Gd, are from rougher runs with fewer k-points, on the structure relaxed from parallel spins. With the two compared states relaxed and with the full k-points, this state lies 13.6 meV per Gd below parallel spins. The list leaves out further states, from +13.4 up."]}}